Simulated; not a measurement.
{"formula": "CdNpI6", "space_group": "P-31m", "property": "orbital make-up of the electronic states", "method": {"name": "r²SCAN+rVV10, with Löwdin's projections of the states", "program": "our DFT code", "known_error": "In our tests on 61 crystals, our DFT code and VASP agreed within 0.05 eV on a centre and 1 point on a share nine times in ten, but another choice of orbitals often changes a share by 10 to 60% of itself, and typically moves a centre by 0.1 eV, or by 0.3 for an early metal's d and 0.7 for a metal's p."}, "notes": ["Our DFT code projects the states on free atoms' orbitals, made orthogonal by Löwdin's method, and our own script averages over energy, so counts and shares are approximate.", "A shell's centre is the mean energy of the middle 80% of its filled states, over all its element's atoms, and its marks are the means around their 10% and 90% points. Its count includes its share of the bonds, so a formally empty shell has one too.", "In our tests against measurement (in arXiv:1505.05245 and arXiv:2007.11150), r²SCAN put the d states of Zn and Cd 1.6 to 3.2 eV too high.", "In reality the 5f states of Np are much changed by spin–orbit coupling and by correlation, which are left out, so their figures are only a rough guide.", "The shares of the highest filled and the lowest empty state are means over any states that are degenerate with them. Those within 0.3 eV can differ, since a flatter band nearby can outweigh that state.", "The rest of the states lies in shells that aren't named, such as most elements' outer s, or in no orbital, as between the atoms. Most metals' empty p shells aren't projected on, so their neighbours' counts and shares take in part of that weight.", "The d shell of Np is wide enough to take in part of the neighbours' states, so its weight in the filled states can be too high.", "These states are calculated without spin–orbit coupling, which would split I 5p.", "The remaining notes are on the crystal's structure and ground state.", "A partly filled 5f shell has several states in r²SCAN, and a calculation can end in one that is up to 0.1 eV per atom above the lowest, with another gap and another ranking of the magnetic orders.", "The ground state's moments on neptunium are the spins alone, without the orbital moments that spin–orbit coupling brings. The real moments on neptunium, and their order, may be quite different, or they may vanish.", "r²SCAN puts the filled 5f levels of neptunium too high and the empty ones too low, so the real gap may be much wider than r²SCAN's, as it was by 1.5 to 2 eV in our tests of three dioxides.", "r²SCAN+rVV10 can choose the wrong magnetic order, or give one to a crystal that really has none."], "structure": {"cell": {"a": 7.296, "c": 7.168}, "sites": [["Cd", "1a", 0, 0, 0], ["Np", "1b", 0, 0, 0.5], ["I", "6k", 0.3295, 0, 0.2498]], "relaxed_in": "r²SCAN+rVV10", "starting_structure": "a calculated one from the Alexandria database"}, "values": {"filled_shells": {"Cd 4d": {"electrons_per_atom": 10.0, "centre_eV": -8.0, "lower_mark_eV": -8.1, "upper_mark_eV": -7.9}, "Np 6d": {"electrons_per_atom": 2.4, "centre_eV": null, "lower_mark_eV": null, "upper_mark_eV": -1.2}, "Np 5f": {"electrons_per_atom": 4.0, "centre_eV": -0.86, "lower_mark_eV": -1.5, "upper_mark_eV": -0.2}, "I 5p": {"electrons_per_atom": 5.2, "centre_eV": -1.49, "lower_mark_eV": -2.9, "upper_mark_eV": -0.4}}, "shares_within_0.3_eV_of_the_valence_band_top_percent": {"I 5p": 79, "Np 5f": 20, "the rest": 1}, "shares_within_0.3_eV_of_the_conduction_band_bottom_percent": {"Np 5f": 79, "I 5p": 19, "the rest": 1}, "shares_of_the_highest_filled_state_percent": {"I 5p": 99}, "shares_of_the_lowest_empty_state_percent": {"Np 5f": 86, "I 5p": 13, "the rest": 1}}, "ground_state": {"method": "r²SCAN+rVV10", "program": "our DFT code", "energy_above_hull_meV_per_atom": 32, "magnetic_order": "antiferromagnetic"}, "notes_on_the_results": {"notes": ["Part of Np 6d lies far down, among the s bands, which pull its lower mark down to −11.8 eV, and can pull its centre too, which comes out at −3.38 eV, so neither is given as a value.", "Energies are from the valence-band top, and states are counted down to −12 eV, or −17 for Cd 4d, Np 6d and I 5p. A shell may have gaps between its marks, so its centre is a mean and needn't be a level. Weight in a distant band can pull a mark far out, and the centre too.", "The remaining notes are on the crystal's structure and ground state.", "The crystal's relaxation began in space group C2/m with 8 atoms in the primitive cell, and ended within 0.03 Å of the higher symmetry of space group P-31m."]}, "run_times": {"this_property": ["Our DFT code, r²SCAN+rVV10 single point with density of states (16 atoms, 48 k-points, 320-point k-mesh for the density of states, spin-polarised): 14 min on 16 vCPUs (Intel Xeon)."]}}